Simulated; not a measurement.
{"formula": "CoZr6Br15", "space_group": "Im-3m", "property": "spin–orbit splittings at the band edges", "method": {"name": "r²SCAN with spin–orbit coupling", "program": "dft", "known_error": "In our tests on 11 semiconductors with no atom heavier than tellurium, r²SCAN's split-off energies were typically 5% under the measured ones (in Carrier and Wei, arXiv:cond-mat/0403409), while its gaps are usually too narrow, and its spin splittings have had only one test against measurement (Sakano et al., arXiv:1205.3005)."}, "notes": ["The bands, and so the gap, were made self-consistent with spin–orbit coupling, with no atom moved.", "The crystal has an inversion, which with time reversal keeps every level twofold, so no band's spins are split.", "The remaining notes are on the crystal's structure and ground state.", "The gap of a halide in r²SCAN+rVV10 is typically 25 to 35% too narrow, by our tests."], "values": {"r²SCAN_gap_without_the_coupling_eV": 1.22, "r²SCAN_gap_with_the_coupling_eV": 1.19, "valence_top_at": "Γ", "conduction_bottom_at": "Γ", "valence_split_off_energy_eV": 0.052, "valence_spin_splitting_meV": 0, "valence_spin_splitting_coefficient_α_eV_Å": 0, "conduction_split_off_energy_eV": 0.012, "conduction_spin_splitting_meV": 0, "conduction_spin_splitting_coefficient_α_eV_Å": 0}, "structure": {"cell": {"a": 10.667}, "sites": [["Co", "2a", 0, 0, 0], ["Zr", "12e", 0.2324, 0, 0], ["Br", "6b", 0, 0.5, 0.5], ["Br", "24h", 0, 0.2506, 0.2506]], "relaxed_in": "r²SCAN+rVV10", "starting_structure": "a guess, made by putting other elements into another crystal's structure, and relaxing or resizing it with learned potentials"}, "ground_state": {"method": "r²SCAN+rVV10", "program": "dft", "energy_above_hull_meV_per_atom": 0, "magnetic_order": "none"}, "notes_on_the_results": {"notes": ["Without the coupling, the valence edge at Γ is a threefold level. With it, the edge there is fourfold, counting spins, and a twofold level lies 52 meV lower, which is the split-off energy.", "Without the coupling, the conduction edge at Γ is a threefold level. With it, the edge there is fourfold, counting spins, and a twofold level lies 12 meV higher, which is the split-off energy."]}, "run_times": {"this_property": ["r²SCAN single point, 2 runs (22 atoms): 11 s (3×3×3 k-mesh) and 16 s (4×4×4 k-mesh) on 4 vCPUs (Intel Xeon).", "r²SCAN single point with band energies (22 atoms, 3×3×3 k-mesh, bands at 22 k-points): 14 s on 16 vCPUs (Intel Xeon).", "r²SCAN single point with band energies (22 atoms, 3×3×3 k-mesh, bands at 2 k-points): 8 s on 4 vCPUs (Intel Xeon).", "r²SCAN+SOC single point with band energies (22 atoms, 3×3×3 k-mesh, with a search for the band edges over many further k-points): 23 s on 16 vCPUs (Intel Xeon).", "Together these used 12 vCPU-minutes."]}}